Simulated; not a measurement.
{"formula": "Sr2BiIrO6", "space_group": "R-3", "property": "refractive index and optical absorption", "method": {"name": "r²SCAN by independent particles, moved to HSE06's gap, without excitons, local fields, phonons or spin–orbit coupling", "program": "dft", "known_error": "In our test on PbTe, whose gap spin–orbit coupling nearly closes, this method falsely made it a solar cell of 28% efficiency."}, "notes": ["Spin–orbit coupling, which is left out, may change the gap and this spectrum.", "The onsets share the error of HSE06's gap. In our one test on a magnet of a 4d or 5d metal HSE06's gap was about 2 eV wider than the measured one, and in 44 magnetic insulators of 3d metals it missed by 0.7 eV on average.", "The remaining notes are on the crystal's structure and ground state.", "With spin–orbit coupling a gap in r²SCAN is usually too narrow, so it needn't be nearer the real one than the gap without.", "The magnetic orders were compared without spin–orbit coupling, which is strong on Ir, and can change which is lowest.", "r²SCAN can choose the wrong magnetic order, or give one to a crystal that really has none."], "caution": "Some of these results are doubtful; see the notes after them.", "values": {"refractive_index_at_long_wavelengths": 3.2, "electronic_permittivity": 10.3, "refractive_index_at_589_nm": 1.87, "refractive_index_at_589_nm_by_polarisation": {"across c": 1.44, "along c": 2.55}, "birefringence_at_long_wavelengths": 0.378, "birefringence_at_589_nm": 1.114, "abbe_number": null, "onset_of_direct_absorption_at_1_per_μm_eV": 1.36, "onset_above_band_gap_eV": 0.09, "onset_of_direct_absorption_at_10_per_μm_eV": 1.36, "direct_absorption_at_589_nm_per_μm": 47, "efficiency_of_an_ideal_solar_cell_0.5_μm_thick_by_direct_absorption_percent": 30.8}, "structure": {"cell": {"a": 5.995, "c": 13.779}, "sites": [["Sr", "6c", 0, 0, 0.2599], ["Bi", "3a", 0, 0, 0], ["Ir", "3b", 0, 0, 0.5], ["O", "18f", 0.0343, 0.432, 0.2475]], "relaxed_in": "r²SCAN", "starting_structure": "a calculated one, made by putting other elements into a structure from the Materials Project or the Crystallography Open Database and relaxing it with the learned potential PET-OMat"}, "ground_state": {"method": "r²SCAN", "program": "dft", "energy_above_hull_meV_per_atom": 52, "magnetic_order": "antiferromagnetic"}, "notes_on_the_results": {"notes": ["Spin–orbit coupling takes much of r²SCAN's gap, so this spectrum, which lacks it, may be far from the real one.", "Every transition is moved up by 1.04 eV, which makes the least direct gap 1.36 eV, as in HSE06. The band gap in HSE06 is 1.27 eV, and without phonons nothing is absorbed between the two.", "The transition across r²SCAN's least direct gap is weak: its Kane energy 2|p|²/m is 0.09 eV, as a mean over polarisations (0.13 across c and 0.00 along c). No transition at that point up to 3.0 eV higher has a mean Kane energy of 1 eV. But absorption is strong just above that gap, so the transition across the least direct gap doesn't describe the edge.", "Up to 8 eV, the mean ε₂, smoothed, has 5 peaks, of which the lowest in energy and the most prominent are 19 at 1.4 eV, 13 at 1.9 eV, 5.9 at 4.2 eV and 6.4 at 6.0 eV.", "Light of 589 nm lies above the direct gap, so the index there is the real part of a complex one, which we haven't tested and which can change fast with the wavelength. The mean index doesn't rise from 656 nm to 486, where it is 3.03 and 1.41, so it has no Abbe number.", "Sunlight (AM1.5G) offers 36.6 mA/cm² above the band gap of 1.27 eV, of which a film 500 nm thick on a mirror, with no reflection at its front, absorbs 34.3 by direct transitions. With only the radiative loss of a perfect absorber with that gap, a film's efficiency would be 30.8%. That is as uncertain as the absorption near the edge.", "The shift exceeds the gap that it corrects, so the strength of the absorption near the edge is uncertain. Where that absorption is strong, the index is uncertain too, even at long wavelengths. In a magnet one shift for all transitions is crude, and those within an ion's own shell, which colour many such crystals, are missing. With Bi, spin–orbit coupling could lower the edge by anything from almost nothing to about 1.2 eV, depending on which states form it. If p, d or f levels of Bi and Ir form a band edge, spin–orbit coupling mixes them, which can brighten a weak or forbidden transition, though not one that parity forbids.", "HSE06 can hold up moments and open a false gap in a compound of a 4d or 5d metal that is really a metal, as many ruthenates and molybdates are.", "The remaining notes are on the crystal's structure and ground state.", "Without a U, the gap in r²SCAN of a compound with moments on an open d shell can be several times too narrow."]}, "run_times": {"this_property": ["HSE06 single point with band energies (20 atoms, 32 k-points, bands at 3 k-points, spin-polarised): 59 s on 16 vCPUs (AMD EPYC).", "r²SCAN single point with independent-particle optics, 2 runs (20 atoms, 392 k-points, spin-polarised): 54 s (1 k-point for the optics, 54 empty bands) and 13 min (91 empty bands) on 16 vCPUs (AMD EPYC).", "Together these used 4.1 vCPU-hours."]}}